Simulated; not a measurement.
{"material": "amorphous Ge₂₇Te₃₆Se₂₇S₁₀", "family": "selector and phase-change alloys", "design": {"base": "Te", "second": "Ge", "second_percent": 27, "third": "S", "third_percent": 10, "fourth": "Se", "fourth_percent": 27}, "nominal_atomic_percent": {"Ge": 27.0, "S": 10.0, "Se": 27.0, "Te": 36.0}, "method": "One cell of this glass, which learned potentials quenched from the melt and DFT then relaxed. One cell's values scatter about the glass's. The melts were cooled under a load, which was chosen to bring six trial glasses near their measured densities. So fast a quench leaves more disorder than a real glass has, and the composition may really crystallise or unmix. VASP then calculated the cells in r²SCAN+rVV10 at one k-point, without spin. A learned potential proposes how the ions follow a strain or a field, and directions in which it slides are pinned. That can leave one cell's modulus a fifth too high. The moduli are Voigt's averages, an upper bound. Neighbours are counted within 0.4 Å of the sum of their covalent radii but not across four-membered rings, and their means are over the atoms. The mean bond length averages each kind of bond's median. The formation energy is from the elements' crystals and molecules, with no correction. The electrons' responses are plain r²SCAN's. The spectrum is of independent electrons on a finer mesh, with the empty bands raised by HSE06's shift. Tauc's line is fitted where α is 100,000 to 400,000 per cm. The index is at 1550 nm, from that spectrum alone. The index leaves out the defects' absorption, below the Tauc gap or under 0.25 eV in r²SCAN. A nearly gapless cell's index can be a fifth from the others'.", "check_against_measurements": {"summary": "Against measurements on chalcogenide films and glasses, this method's mean error, and its root-mean-square error in a change, were: density 3% low and 4% (32 cases, and 1 with no value); Young's modulus 14% low and 20% (32 cases); index 7% high and 11% (18 cases); dielectric constant κ 4% high and 24% (8 cases, and 2 with no value); Tauc gap 22% low and 29% (27 cases). Over amorphous materials of all sorts, they were 1% high and 2% for 50 bond lengths, and 1% high and 13% for 53 coordination numbers. Between like materials the Tauc gap did no better than predicting no change. There were too few cases to judge dielectric constant κ. No formation energy or thermal conductivity was compared.", "properties": {"density": {"bar": "met", "least_change_taken_as_resolved": "10%"}, "Young's modulus": {"bar": "missed, with an error in a change of 20%, against a bar of 13% and 44% for predicting no change", "least_change_taken_as_resolved": "22%"}, "refractive index": {"bar": "missed, with an error in a change of 11%, against a bar of 3.5% and 22% for predicting no change", "least_change_taken_as_resolved": "13%"}, "mean bond length": {"bar": "missed, with an error in a change of 2.7% among films, against a bar of 2% and 22% for predicting no change", "least_change_taken_as_resolved": "4%"}, "mean coordination number": {"bar": "missed, with an error in a change of 13% (15% among films), against a bar of 10% and 69% for predicting no change", "least_change_taken_as_resolved": "17%"}}, "failed": {"Tauc gap, between like materials": "an error in a change of 29%, against a bar of 9% and 24% for predicting no change"}}, "atoms_in_the_cell": {"Ge": 27, "S": 10, "Se": 27, "Te": 36}, "density_g_per_cm3": 4.729, "youngs_modulus_gpa": 17.333, "mean_coordination": 2.6, "mean_bond_length_angstrom": 2.511, "formation_energy_ev_per_atom": -0.075, "static_dielectric_constant": 18.785, "refractive_index": 3.574, "tauc_gap_ev": 0.811, "bulk_modulus_gpa": 14.685, "shear_modulus_gpa": 6.65, "electronic_dielectric_constant": 11.578, "hse06_gap_between_levels_at_gamma_ev": 0.961, "failures": [], "structure_from_the_learned_potential": {"cubic_cell_side_angstrom": 14.673, "positions_angstrom": {"Ge": [[3.837, 13.829, 9.814], [1.368, 6.423, 8.851], [0.988, 14.18, 5.088], [7.327, 4.576, 14.004], [9.64, 6.223, 11.093], [12.599, 14.536, 12.713], [6.552, 11.539, 8.665], [2.732, 7.808, 3.791], [5.173, 10.601, 11.849], [3.083, 3.292, 8.597], [6.305, 7.978, 13.3], [10.007, 6.213, 4.374], [11.333, 3.567, 12.746], [12.278, 13.945, 7.154], [0.49, 0.931, 8.109], [9.362, 11.735, 7.187], [0.295, 7.954, 6.657], [1.419, 5.446, 1.207], [5.075, 1.69, 5.962], [1.67, 13.044, 12.405], [13.951, 11.814, 14.399], [12.906, 8.105, 9.652], [3.45, 14.48, 3.227], [13.557, 9.878, 12.74], [13.503, 6.431, 13.678], [0.687, 9.021, 0.968], [9.334, 9.328, 4.332]], "S": [[1.432, 12.459, 14.521], [12.139, 8.32, 13.451], [12.993, 0.766, 8.649], [0.519, 1.509, 5.946], [0.705, 5.754, 6.809], [2.636, 5.653, 3.088], [1.192, 14.436, 2.882], [13.632, 10.074, 10.498], [11.195, 4.639, 10.792], [1.028, 2.744, 9.288]], "Se": [[6.632, 12.263, 10.935], [1.655, 13.625, 8.586], [11.511, 5.07, 14.556], [3.215, 0.112, 12.073], [4.366, 1.949, 3.399], [3.324, 3.538, 6.202], [0.719, 8.887, 4.562], [4.471, 10.617, 8.084], [10.585, 11.101, 5.278], [5.457, 8.353, 11.087], [8.668, 7.587, 5.832], [14.19, 6.208, 10.345], [14.231, 6.938, 1.536], [13.21, 2.147, 12.356], [12.773, 8.518, 7.294], [13.76, 10.578, 1.753], [1.803, 8.68, 8.332], [14.211, 13.425, 11.317], [11.046, 12.551, 8.635], [12.801, 13.814, 0.292], [1.042, 8.935, 13.318], [6.022, 4.869, 11.938], [8.315, 9.959, 8.351], [3.323, 5.401, 9.694], [5.984, 10.279, 14.059], [10.699, 0.3, 5.686], [10.516, 8.091, 9.933]], "Te": [[10.116, 13.818, 12.081], [7.857, 13.178, 3.152], [11.294, 2.215, 2.271], [10.525, 11.11, 12.36], [8.923, 13.392, 0.611], [7.328, 13.375, 6.977], [8.479, 4.776, 2.78], [7.702, 1.388, 1.914], [13.913, 12.406, 5.846], [4.571, 13.147, 1.227], [9.147, 2.269, 13.207], [9.332, 1.897, 8.525], [2.595, 5.823, 13.488], [7.463, 7.215, 2.002], [5.135, 6.39, 0.456], [8.931, 4.532, 7.519], [2.681, 3.113, 12.702], [11.518, 4.67, 5.81], [4.801, 7.583, 5.343], [2.712, 11.058, 11.004], [7.344, 10.376, 2.954], [7.748, 1.899, 10.667], [13.088, 3.868, 3.586], [3.092, 9.437, 1.811], [3.161, 2.311, 0.679], [7.402, 5.603, 9.808], [5.822, 0.59, 0.036], [4.965, 1.601, 9.086], [0.464, 3.086, 1.257], [11.893, 14.496, 3.461], [5.936, 4.27, 6.404], [9.817, 10.706, 0.354], [8.851, 6.913, 13.577], [3.405, 13.425, 5.608], [11.176, 8.091, 2.983], [5.378, 10.223, 5.605]]}}, "structure_relaxed_by_dft": {"cubic_cell_side_angstrom": 14.679, "positions_angstrom": {"Ge": [[3.744, 13.72, 9.863], [1.439, 6.427, 8.869], [0.996, 14.164, 5.022], [7.268, 4.51, 13.967], [9.657, 6.318, 11.221], [12.484, 14.561, 12.647], [6.554, 11.564, 8.724], [2.668, 7.831, 3.84], [5.186, 10.603, 11.897], [3.191, 3.297, 8.61], [6.345, 7.994, 13.383], [10.117, 6.158, 4.361], [11.377, 3.645, 12.793], [12.279, 14.025, 7.11], [0.586, 0.907, 8.075], [9.415, 11.76, 7.229], [0.27, 7.946, 6.69], [1.393, 5.575, 1.227], [5.159, 1.569, 6.07], [1.558, 13.108, 12.385], [13.809, 11.862, 14.376], [12.961, 8.112, 9.723], [3.338, 14.33, 3.078], [13.484, 9.926, 12.761], [13.515, 6.507, 13.707], [0.62, 9.133, 1.003], [9.33, 9.305, 4.353]], "S": [[1.292, 12.53, 14.5], [12.081, 8.356, 13.488], [13.067, 0.882, 8.542], [0.709, 1.512, 5.919], [0.729, 5.742, 6.842], [2.511, 5.653, 3.172], [1.082, 14.453, 2.808], [13.645, 10.119, 10.523], [11.288, 4.806, 10.894], [1.135, 2.722, 9.276]], "Se": [[6.627, 12.29, 11.0], [1.61, 13.526, 8.514], [11.565, 5.105, 14.634], [3.04, 0.205, 12.003], [4.271, 1.789, 3.347], [3.496, 3.527, 6.191], [0.642, 8.896, 4.586], [4.519, 10.549, 8.194], [10.602, 11.062, 5.306], [5.54, 8.351, 11.142], [8.7, 7.504, 5.8], [14.314, 6.251, 10.433], [14.193, 7.041, 1.573], [13.171, 2.157, 12.288], [12.759, 8.495, 7.365], [13.696, 10.686, 1.774], [1.805, 8.703, 8.327], [14.1, 13.419, 11.278], [11.101, 12.644, 8.642], [12.663, 13.861, 0.234], [0.971, 9.016, 13.355], [6.004, 4.749, 11.838], [8.375, 10.039, 8.483], [3.421, 5.422, 9.687], [6.034, 10.282, 14.106], [10.616, 0.26, 5.638], [10.575, 8.166, 10.023]], "Te": [[9.995, 13.742, 12.07], [7.704, 13.097, 3.141], [11.355, 2.231, 2.284], [10.331, 11.056, 12.427], [8.804, 13.392, 0.57], [7.349, 13.342, 6.948], [8.677, 4.617, 2.808], [7.575, 1.361, 1.821], [13.901, 12.454, 5.831], [4.424, 13.104, 1.011], [9.175, 2.361, 13.182], [9.53, 1.905, 8.422], [2.564, 5.987, 13.547], [7.438, 7.047, 2.126], [5.142, 6.421, 0.532], [9.275, 4.607, 7.49], [2.411, 3.309, 12.854], [11.653, 4.669, 5.856], [4.784, 7.555, 5.323], [2.711, 11.112, 11.023], [7.259, 10.31, 3.025], [7.898, 1.952, 10.51], [13.417, 3.678, 3.394], [3.044, 9.445, 1.843], [3.45, 2.382, 0.75], [7.54, 5.542, 9.85], [5.73, 0.634, 14.62], [4.992, 1.504, 9.087], [0.316, 3.267, 0.975], [11.792, 14.454, 3.417], [6.057, 4.119, 6.334], [9.878, 10.745, 0.48], [8.832, 6.864, 13.771], [3.344, 13.137, 5.403], [11.137, 8.092, 2.92], [5.568, 10.134, 5.678]]}}, "run_times": ["melt and quench on a learned NEP in LAMMPS, and an anneal on PET-MAD-S 1.6, 6 runs (100 atoms): 680 to 829 s each on 4 vCPUs (AMD EPYC, Intel Xeon).", "r²SCAN+rVV10 relaxation in VASP, 6 runs (100 atoms): 759 to 2,268 s each on 16 vCPUs (AMD EPYC, Intel Xeon).", "r²SCAN response to a field in VASP, 4 runs (100 atoms): 1,454 to 3,827 s each on 16 vCPUs (AMD EPYC, Intel Xeon).", "r²SCAN+rVV10 force constants in VASP, 4 runs (100 atoms): 530 to 890 s each on 16 vCPUs (AMD EPYC, Intel Xeon).", "r²SCAN+rVV10 elastic constants in VASP, 6 runs (100 atoms): 949 to 1,512 s each on 16 vCPUs (AMD EPYC, Intel Xeon).", "HSE06 levels in VASP, 4 runs (100 atoms): 220 to 314 s each on 16 vCPUs (AMD EPYC, Intel Xeon).", "r²SCAN optical spectrum in VASP, 4 runs (100 atoms): 610 to 875 s each on 16 vCPUs (AMD EPYC, Intel Xeon)."]}